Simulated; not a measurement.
{"formula": "LiAg2VS4", "space_group": "I-42m", "property": "band gap", "method": {"name": "HSE06, without phonons or spin–orbit coupling, but for the values that name the coupling", "program": "dft", "known_error": "In our tests on nine compounds of Cu with an early transition metal, HSE06 was usually too wide, by 0.3 eV on average, and in two such oxides of Ag it was within 0.25."}, "notes": ["Coordinates of k are in the reciprocal axes of the conventional cell."], "structure": {"cell": {"a": 5.62, "c": 10.996}, "sites": [["Li", "2a", 0, 0, 0], ["Ag", "4d", 0, 0.5, 0.25], ["V", "2b", 0, 0, 0.5], ["S", "8i", 0.2255, 0.2255, 0.3896]], "relaxed_in": "r²SCAN", "starting_structure": "a calculated one from the Alexandria database"}, "values": {"band_gap_eV": 1.15, "gap_type": "indirect", "valence_top_at": "zone-boundary point k = (0.5, 0.5, 0)", "conduction_bottom_at": "zone-boundary point k = (0, 0, 1)", "least_direct_gap_eV": 1.55, "least_direct_gap_at": "zone-boundary point k = (0, 0, 1)", "band_gap_with_spin_orbit_eV": 1.14}, "ground_state": {"method": "r²SCAN", "program": "dft", "energy_above_hull_meV_per_atom": 7, "band_gap_eV": 0.55, "magnetic_order": "none"}, "notes_on_the_results": {"notes": ["The gap with spin–orbit coupling is HSE06's, less the 0.01 eV that the coupling takes from the gap in r²SCAN on this structure."]}, "run_times": {"this_property": ["HSE06 single point with band energies (8 atoms, 5×5×5 k-mesh, bands at 4 k-points): 22 s on 16 vCPUs (Intel Xeon).", "r²SCAN+SOC single point with band energies (8 atoms, 5×5×5 k-mesh, with a search for the band edges over many further k-points): 8 s on 16 vCPUs (AMD EPYC).", "Together these used 8.0 vCPU-minutes.", "Of these, the runs added for a study of the band edges with spin–orbit coupling (methods run: r²SCAN+SOC) used 2.1 vCPU-minutes.", "A calculation may also rest on runs that weren't added for it."]}}